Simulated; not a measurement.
{"formula": "YRu4B4", "space_group": "I4_1/acd", "property": "phonon-limited electrical resistivity", "method": {"name": "Harmonic phonons and their coupling to the electrons by linear response in PBEsol, without spin–orbit coupling, and then the Boltzmann equation, whose result our own script scales to the converged plasma energy", "program": "dft", "known_error": "In our tests on 16 compounds, which were without spin–orbit coupling, it gave 0.45 to 1.6 times the measured resistivities, and typically 0.75 times."}, "notes": ["The mesh of phonons stands for a supercell 15 Å wide. The electrons' smearing of 0.4 eV, with which the phonons were calculated, can hide a weak charge-density wave. For the sums over the Fermi surface, the phonons and their coupling were interpolated onto a much denser mesh.", "The resistivity that is given without an axis is the inverse of the conductivity's mean over directions, the mean free path is a mean too, and the plasma energy a root mean square.", "In our tests on 19 superconductors, which were without spin–orbit coupling, λ in PBEsol missed the value inferred from experiment by a factor of 1.4 on average.", "It's in PBEsol since the DFT code's linear response in r²SCAN, as we've set it up, could have outlasted the time that we give a run."], "caution": "Some of these results are doubtful; see the notes after them.", "structure": {"origin_choice": 2, "cell": {"a": 7.447, "c": 14.992}, "sites": [["Y", "8b", 0, 0.25, 0.125], ["Ru", "32g", 0.1153, 0.102, 0.4366], ["B", "32g", 0.1413, 0.0829, 0.2937]], "relaxed_in": "r²SCAN", "starting_structure": "a measured one from the Crystallography Open Database"}, "values": {"resistivity_300K_microohm_cm": 140, "resistivity_by_axis_300K_microohm_cm": {"a": 130, "c": 200}, "resistivity_rise_300K_percent_per_K": 0.41, "resistivity_77K_microohm_cm": 17, "resistivity_of_8nm_wire_along_best_of_three_axes_300K_microohm_cm": 140, "current_weighted_mean_free_path_300K_nm": 1.3, "drude_lifetime_300K_fs": 6.6, "electronic_thermal_conductivity_by_wiedemann_franz_300K_W_per_m_K": 5.1, "plasma_energy_eV": 2.3, "plasma_energy_by_axis_eV": {"a": 2.4, "c": 2.0}, "root_mean_square_fermi_speed_1e6_m_per_s": 0.16, "states_of_both_spins_at_fermi_level_per_eV_per_atom": 0.86, "electron_phonon_coupling_lambda": 0.69, "transport_electron_phonon_coupling": 0.72, "phonon_energy_below_which_half_of_the_transport_coupling_lies_meV": 22, "phonon_energy_below_which_half_of_the_resistivity_at_77K_lies_meV": 16}, "ground_state": {"method": "r²SCAN", "program": "dft", "energy_above_hull_meV_per_atom": 0, "magnetic_order": "none"}, "notes_on_the_results": {"notes": ["The values aren't for the structure given, but for the one to which it relaxes again in PBEsol, where its volume is 1.5% smaller.", "The density of states is averaged over much less than 0.1 eV, and a mean over that range differs from it.", "In μΩ cm, the resistivity is 1207 times the transport coupling, λ_tr, over the square of the plasma energy in eV, times 0.87 for how fully 300 K excites the phonons, and times 0.98 for the rest: the current favours the states that scatter least, and the bands change within kT of the Fermi level. The rise with temperature and the value at 77 K are by Ziman's formula, which at 77 K lay 10 to 80% above the full Boltzmann equation in our tests.", "The mean free path is so short that a real crystal's resistivity would begin to saturate, below the value given. The wire is a square one along a, the best of three directions at right angles, whose walls scatter every electron diffusely. Wires in other directions may differ: in our two tests on cubic metals, they gave up to 7% more in NiAl, and about twice as much in ReO₃.", "The mean free path isn't scaled to the converged plasma energy, and its convergence with the mesh for the Fermi surface wasn't checked. With an eighth of the points on the mesh for the Fermi surface, the resistivity comes out within 1%, and the wire's differs by under 1%. The full mesh's density of states is within 3% of the converged one. The phonons' own mesh wasn't refined. The phonons were calculated directly at none of the wavevectors that would double the primitive cell, so an instability there could be missed.", "The Fermi level lies on a narrow peak, where the density of states is 32% above its mean over about 0.2 eV either way. The smeared phonons don't feel that peak, and scattering would wash it out, so λ may be too high. Spin fluctuations are left out, and if they are strong here they would add to the resistivity."]}, "run_times": {"this_property": ["PBEsol single point (36 atoms, 3×3×3 k-mesh): 17 s on 4 vCPUs (Intel Xeon).", "PBEsol single point (36 atoms, 245 k-points): 14 s on 16 vCPUs (Intel Xeon).", "PBEsol relaxation (36 atoms, 5×5×5 k-mesh, 5 steps): 22 s on 16 vCPUs (Intel Xeon).", "PBEsol DFPT electron–phonon coupling with its ground state, Boltzmann resistivity and Eliashberg equations (36 atoms, 72 k-points, 9-point q-mesh, 1,944-point fine k- and q-mesh): 78 min on 60 vCPUs (AMD EPYC).", "Together these used 78 vCPU-hours."]}}